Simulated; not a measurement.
{"formula": "Ca2LaIr9", "space_group": "R-3m", "property": "plasma frequency and Fermi velocity", "method": {"name": "r²SCAN", "program": "The DFT code and BoltzTraP2 26.3.1", "known_error": "In our tests on 28 metals, its plasma frequencies missed the measured ones by 13% in the median and were mostly too high, most of all in the magnets Fe and FeSn, at 1.7 and 2.6 times the measured."}, "notes": ["BoltzTraP2 interpolated the bands from 1794 irreducible k-points. The sums over the Fermi surface are at 300 K, without spin–orbit coupling. The plasma frequency is Drude's, unscreened. All electrons are taken to have one mean free path λ, which isn't calculated. Correlations that make electrons heavier are left out."], "values": {"plasma_frequency_eV": 2.74, "rms_fermi_velocity_1e5_m_per_s": 2.35, "resistivity_times_mean_free_path_1e-16_ohm_m2": 17.5, "lowest_plasma_frequency_eV": 2.31, "highest_plasma_frequency_eV": 2.94, "resistivity_times_mean_free_path_along_best_axis_1e-16_ohm_m2": 16.1, "resistivity_times_mean_free_path_along_worst_axis_1e-16_ohm_m2": 21.1}, "structure": {"cell": {"a": 5.343, "c": 25.991}, "sites": [["Ca", "6c", 0, 0, 0.1415], ["La", "3a", 0, 0, 0], ["Ir", "3b", 0, 0, 0.5], ["Ir", "6c", 0, 0, 0.3326], ["Ir", "18h", 0.1655, 0.8345, 0.4152]], "relaxed_in": "r²SCAN", "starting_structure": "a calculated one from the Alexandria database"}, "ground_state": {"method": "r²SCAN", "program": "dft", "energy_above_hull_meV_per_atom": 43, "magnetic_order": "none"}, "notes_on_the_results": {"notes": ["The plasma frequency is 2.94 eV in the ab plane and 2.31 along c, with a root mean square of 2.74. On their own k-mesh, these sums have 0.93 states per eV and atom at the Fermi level.", "The resistivity times λ is 16.1 × 10⁻¹⁶ Ω m² in the ab plane and 21.1 along c, with a harmonic mean of 17.5."]}, "run_times": {"this_property": ["r²SCAN single point with band energies (12 atoms, 242 k-points, bands at 48 k-points): 28 s on 4 vCPUs (Intel Xeon).", "r²SCAN single point with band energies, 9 runs (12 atoms, 242 k-points): from 11 s (bands at 132 k-points) to 44 s (bands at 897 k-points) on 16 vCPUs, summing to 4.7 min.", "BoltzTraP2, band interpolation and Boltzmann transport, 5 runs (12 atoms, 10 bands): from 4 s (48 irreducible k-points) to 29 s (1,794 irreducible k-points) on 4 vCPUs (AMD EPYC), summing to 50 s.", "Together these used 80 vCPU-minutes."]}}